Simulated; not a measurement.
{"formula": "Y2Au2Pb", "space_group": "P4_2/mnm", "property": "vacancy", "of": {"defect": "Y vacancy", "site": ["Y", "4f", 0.1573, 0.1573, 0], "charge": 0}, "method": {"name": "r²SCAN supercell, relaxed in a fixed cell", "program": "dft", "known_error": "In 25 pure metals the vacancy's energy was 0.3 eV from the measured one on average and up to 1.1 eV off; no alloy or metallic compound was checked, and of magnetic compounds only two oxides, whose O vacancies were 0.3 and 0.9 eV too high."}, "notes": ["It is in a supercell of 60 atoms that repeats every 11.0 Å.", "Its cell was run without spin, so no moment was looked for.", "In the compound the chemical potential of Y is at most its element's, and wherever it is lower, the vacancy costs less by as much.", "An element's sites are numbered in the order in which the structure lists them.", "The values leave out spin–orbit coupling."], "structure": {"cell": {"a": 7.992, "c": 7.488}, "sites": [["Y", "4f", 0.1573, 0.1573, 0], ["Y", "4g", 0.3178, 0.6822, 0], ["Au", "8j", 0.3742, 0.3742, 0.2219], ["Pb", "4d", 0, 0.5, 0.25]], "relaxed_in": "r²SCAN", "starting_structure": "a calculated one from the Materials Cloud three-dimensional crystals database, as copied in the data set Massive Atomic Diversity"}, "values": {"formation_energy_with_its_atom_put_in_its_element_eV": 2.89, "the_same_with_no_atom_moved_eV": 3.03, "element_as": "hcp Y (space group P6_3/mmc, ferromagnetic in r²SCAN, unlike the real metal; the moments lower that metal by about 40 meV per Y atom)", "change_of_net_moment_muB": null}, "ground_state": {"method": "r²SCAN", "program": "dft", "energy_above_hull_meV_per_atom": 3, "magnetic_order": "none"}, "notes_on_the_results": {"notes": ["Of the sites that DFT relaxed, the cheapest is Y1. The energy with no atom moved is rough, since it adds the gain by relaxing as found on the relaxation's coarser k-points.", "Relaxing moves the nearest atoms: 6 Au by 0.01 Å inwards on average; 4 Pb by 0.10 Å inwards.", "The final run's finer k-points raised the vacancy's energy by 0.09 eV, which is included. A learned potential (PET-OMat) gave DFT its first guesses, and found no other low minimum by pushing the atoms around this vacancy. Also relaxed: Y2, 0.06 eV higher (its largest move is Au's 0.44 Å and its shortest new contact is Au–Au at 3.29 Å)."]}, "run_times": {"this_property": ["The learned potential PET-OMat, relaxations of a supercell with a vacancy (59 atoms, 2 defect positions): 33 s on 16 vCPUs (Intel Xeon).", "r²SCAN relaxation in a fixed cell, 4 runs (16 k-points): from 52 s (60 atoms, 4 steps) to 2.0 min (59 atoms, 7 steps) on 16 vCPUs (AMD EPYC), summing to 5.5 min.", "r²SCAN single point, 6 runs: from 21 s (20 atoms, 288 k-points) to 3.5 min (60 atoms, 96 k-points) on 16 vCPUs (AMD EPYC), summing to 10 min.", "r²SCAN single point (20 atoms, 48 k-points): 29 s on 4 vCPUs (AMD EPYC).", "Together these used 4.4 vCPU-hours.", "Its runs, timed or not, include those on the perfect crystal, but not any shared ones behind its element's energy."]}}